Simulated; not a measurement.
{"formula": "Ba2CoN2", "space_group": "I4/mmm", "property": "magnetic ordering temperature, exchange couplings and magnons", "method": {"name": "r²SCAN fit to collinear orders' energies, with a classical Monte Carlo", "program": "The DFT code and UppASD 6.0.2", "known_error": "On insulators in our tests, it came within a quarter of the measured ordering temperature for 8 of 17, and was mostly too high."}, "notes": ["These values belong to the calculated collinear order, which may well not be the real one, and another order would have others.", "The couplings are from the energies of collinear orders, with the relaxed crystal held. 14 runs were made, in cells of up to 20 atoms. The k-meshes have 45 to 108 points. The order's distortion, which is averaged out of the structure, is left out of these runs too. It lowers the calculated order, so the model can understate that order's stability and its ordering temperature.", "The model leaves out anisotropy, which can hold a collinear order against a small gain.", "The Curie–Weiss temperature is much rougher than an ordering temperature, and can have the wrong sign where couplings compete.", "A coupling's neighbours are the number of such pairs that an atom of its first site has, on average.", "With the same couplings, quantum spins S would have mean-field and Curie–Weiss temperatures (S + 1)/S times as large as these classical ones.", "The remaining notes are on the crystal's structure and ground state.", "r²SCAN can choose the wrong magnetic order, or give one to a crystal that really has none."], "caution": "Some of these results are doubtful; see the notes after them.", "structure": {"cell": {"a": 4.113, "c": 13.012}, "sites": [["Ba", "4e", 0, 0, 0.3505], ["Co", "2a", 0, 0, 0], ["N", "4e", 0, 0, 0.1358]], "relaxed_in": "r²SCAN", "starting_structure": "a calculated one from the Materials Project"}, "values": {"neel_temperature_K": null, "mean_field_temperature_K": null, "curie_weiss_temperature_K": 0.84, "model_keeps_the_order": false, "magnon_bandwidth_meV": null, "mean_spins_with_what_they_induce_μB": {"Co": 3.0}, "chief_couplings": [{"pair": "Co–Co", "distance_Å": 4.11, "neighbours": 4, "spins": "25% opposed", "J_meV": 4.38}, {"pair": "Co–Co", "distance_Å": 5.82, "neighbours": 4, "spins": "half opposed", "J_meV": -5.35}, {"pair": "Co–Co", "distance_Å": 7.13, "neighbours": 8, "spins": "25% opposed", "J_meV": 0.51}]}, "ground_state": {"method": "r²SCAN", "program": "dft", "energy_above_hull_meV_per_atom": 24, "magnetic_order": "antiferromagnetic"}, "notes_on_the_results": {"notes": ["They are fitted to E = −Σ J e·e over pairs of unit vectors, so a positive J favours parallel spins. There are 4 couplings, out to 8.2 Å, which take in those of longer bonds. Of the couplings, 1 is too small to tell from none, and taken as none. The fit misses the energies by 0.15 meV per spin, where those energies span 30 meV per spin. One of the orders lies 5.3 meV per spin below the calculated order.", "All of one atom's couplings add up to: Co +10.8 meV. In such a sum each counts as positive where it favours this order. In the model, parallel spins lie 5.3 meV per spin above this order, with the structure held.", "Cooled in UppASD, the model ends in a spiral or canted state, 5.4 meV per spin below this order. That gain is 49.9% of the cooled state's energy. In that state the Co–Co pairs at 4.11 Å that are parallel in this order have a mean cosine of +0.34, and the Co–Co pairs at 5.82 Å that are parallel in this order have a mean cosine of −0.99.", "In a classical Monte Carlo (UppASD) the cooled state orders at 38 K, against 83 K in mean field. Since that state isn't the collinear order that was calculated, neither of its temperatures is given as a value. In one direction its order has next to no stiffness, since its layers or chains are hardly coupled or since couplings cancel, and a lone layer or chain of such spins never quite orders. So the Monte Carlo's figure is only an estimate: the temperature at which the order spreads across the finite sample that was simulated, or across one of its layers. Whether and where the real crystal orders would depend on its anisotropy and on quantum fluctuations, which are left out.", "The remaining notes are on the crystal's structure and ground state.", "A non-collinear magnetic order, of which none was calculated, is likely to be lower.", "In its magnetic order, a distortion shifts atoms by up to 0.01 Å, which is averaged out in the structure that is given.", "Without a U, the gap in r²SCAN of a compound with moments on an open d shell can be several times too narrow."]}, "run_times": {"this_property": ["r²SCAN single point, 4 runs (20 atoms, spin-polarised): from 10 s (54 k-points) to 16 s (50 k-points) on 16 vCPUs (AMD EPYC), summing to 48 s.", "r²SCAN single point, 10 runs (spin-polarised): from 14 s (10 atoms, 100 k-points) to 32 s (20 atoms, 48 k-points) on 4 vCPUs (AMD EPYC), summing to 3.8 min.", "UppASD, classical Heisenberg Monte Carlo temperature scan with the model's ground state (4 spins and 32 couplings per cell, supercells of some thousands of spins): 49 s on 16 vCPUs (AMD EPYC).", "Together these used 41 vCPU-minutes."]}}